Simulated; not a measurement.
{"material": "amorphous SiO₂/largely crystalline HfO₂ with an oxide layer of 50% Mg and 50% Rb", "family": "dipole layers between amorphous silica and largely crystalline hafnia", "design": {"dopant": "Rb", "codopant": "Mg", "share": 50}, "added_cations_1e14_per_cm2": {"Mg": 3.63, "Rb": 3.63}, "method": "Learned potentials made this structure. NEP89 quenched the two films, and PET-MAD relaxed them, and then, with every mass set to 25 u, melted the middle of the stack at 5000 K, held it at 3200 K for 4.5 ps, cooled it to 1400 K in 9 ps and then to 100 K, and relaxed it. r²SCAN at 500 eV (PAW, Γ point, dipole correction) then relaxed it for up to 12 steps, towards 0.12 eV/Å. Atoms tagged 0 stayed where the potentials put them, and those tagged 2 moved as one body. The undoped stacks' and crystalline oxides' values were calculated beforehand in the DFT code, with the same PAW files. A threshold shift is the vacuum step of a blank, which is the same stack with a layer of HfO₂, less this stack's.", "check_against_measurements": "This method missed its check: for six elements, differences between mean shifts were 0.32 V off, where 0.25 was allowed and predicting no change gives 0.44. That supports a large change's direction, and not its size. The other quantities are unchecked. No measured shift was compared for Rb.", "limits": "There is no silicon channel, gate metal or fixed charge, and the layer was put at the interface by hand. The potentials have no explicit long-range electrostatics. PET-MAD's energies favour large dipoles more than r²SCAN's do, so it probably exaggerates differences between layers. The slab's free faces can set its gap. The melt's height is fixed by an assumed volume for each oxide, which the added thickness mostly repeats.", "note": "This is one small glass. Its step scatters from glass to glass by 0.6 to 1.2 V, depending on the layer, so only the mean of many is a prediction. A state's shares are as the DFT code divides it among the atoms, and another division would give other shares.", "zero_of_the_shifts": "The blank only adds HfO₂ to HfO₂, which should shift nothing, yet its vacuum step lies 0.26 ± 0.05 V from that of the stack with no layer, for an unknown cause. So the zero of these shifts is unsure by about that much, and those from the blank were mostly more negative than the measured ones.", "threshold_shift_of_all_cells_V": {"mean": -1.329, "standard_error": 0.092, "cells": 126, "mean_from_the_stack_with_no_layer": -1.071}, "r2SCAN": {"vacuum_step_hafnia_less_silica_eV": 0.952, "slab_gap_eV": 3.234, "highest_filled_state_shares": {"Si": 0.0, "O": 0.93, "Hf": 0.05, "Rb": 0.01, "Mg": 0.01}, "lowest_empty_state_shares": {"Si": 0.27, "O": 0.71, "Hf": 0.0, "Rb": 0.02, "Mg": 0.0}, "threshold_shift_V": -2.431, "largest_force_left_eV_per_angstrom": 0.099, "dopants": {"Mg": {"effective_coordination_number": 4.34, "oxygen_bond_angstrom": 1.996, "share_of_its_oxygens_on_Si": 0.12, "share_of_its_oxygens_on_Hf": 0.88}, "Rb": {"effective_coordination_number": 6.07, "oxygen_bond_angstrom": 3.002, "share_of_its_oxygens_on_Si": 0.54, "share_of_its_oxygens_on_Hf": 0.62}}, "Si_O_Si_bridges": 44, "oxygens_on_one_Si": 7, "O_O_bonds": 0}, "structure_from_the_learned_potentials": {"cell_angstrom": [10.5, 10.5, 29.0], "elements": "Si O Si O O O O O O Si O O Si O O O Si O O O Si O O O Si O O O O O Si O Si Si Si Si Si Si O O O O O Si Si O O O Si O O Si O Si Si O O Si O Si O O O O Si O O O O O Si O O Hf O O O O O O O O Hf Hf O Hf O O Hf O O O O O O O O O Hf Hf Hf Hf Hf Hf Hf O Hf O O O O O Hf Hf Hf Hf O O O Hf O O O Hf O O O Hf O O O O O Hf Hf O O O O Hf O Hf O O Rb Mg Rb Mg O O O O Mg Rb O Rb Mg O", "tags": "00101001100001000111111100000101000011100011011011010110011001000110111021122122111211212121211222121211122111121121221122221122221212211212122111111111111111", "positions_angstrom": [[4.132, 8.754, 6.051], [2.688, 8.373, 5.349], [1.177, 10.358, 15.077], [7.721, 10.191, 6.412], [7.28, 6.663, 12.324], [3.812, 10.216, 6.658], [1.936, 1.716, 6.169], [4.21, 3.229, 10.55], [4.645, 6.742, 12.331], [5.612, 3.394, 6.762], [0.353, 2.418, 8.259], [10.269, 0.332, 6.765], [8.254, 7.881, 8.586], [9.587, 2.841, 10.422], [8.756, 3.938, 8.021], [3.432, 5.638, 8.469], [9.342, 2.672, 8.852], [0.926, 0.039, 9.641], [2.031, 7.038, 12.338], [6.732, 2.899, 10.984], [3.443, 7.698, 11.796], [5.845, 5.281, 10.409], [8.595, 3.647, 12.696], [1.276, 6.282, 9.964], [0.407, 1.832, 6.72], [3.043, 1.366, 8.438], [9.001, 9.326, 8.569], [4.945, 4.82, 6.339], [0.233, 7.231, 5.67], [9.942, 7.225, 11.787], [9.237, 6.753, 6.109], [3.402, 7.737, 10.166], [8.638, 3.799, 6.394], [2.546, 6.866, 9.094], [3.883, 5.871, 6.914], [1.753, 7.31, 6.196], [0.829, 6.326, 11.519], [6.971, 3.205, 12.615], [3.587, 1.264, 12.225], [9.83, 2.774, 5.893], [2.514, 5.866, 6.019], [5.71, 3.415, 8.367], [1.848, 2.377, 10.616], [3.313, 0.006, 13.203], [7.04, 8.724, 6.193], [6.018, 4.53, 12.925], [4.053, 0.1, 14.63], [8.46, 1.379, 8.374], [5.632, 3.682, 10.0], [1.673, 1.284, 15.696], [4.424, 7.41, 6.939], [8.483, 6.712, 11.251], [5.634, 8.903, 5.388], [5.898, 5.815, 11.955], [9.491, 4.101, 11.438], [9.16, 6.843, 7.732], [8.917, 5.226, 5.681], [1.748, 1.312, 9.431], [7.914, 7.663, 10.112], [3.354, 1.25, 6.87], [6.888, 8.104, 7.714], [0.345, 4.824, 11.964], [7.098, 3.296, 6.097], [4.581, 2.198, 6.358], [8.854, 0.055, 7.524], [2.709, 3.778, 12.709], [6.742, 2.269, 13.844], [1.863, 7.658, 7.816], [8.718, 5.254, 10.601], [3.748, 9.139, 12.409], [3.105, 2.72, 11.632], [8.114, 7.74, 5.446], [9.164, 1.512, 23.597], [6.805, 1.295, 18.333], [8.063, 5.003, 20.025], [6.356, 1.51, 23.647], [9.165, 5.015, 23.594], [8.128, 8.57, 19.93], [1.426, 3.261, 21.835], [3.921, 8.511, 23.598], [10.292, 7.739, 17.44], [0.008, 5.205, 19.134], [1.572, 8.645, 18.042], [10.46, 10.259, 23.224], [7.787, 3.194, 18.118], [3.86, 3.214, 19.57], [3.916, 1.517, 23.593], [2.74, 1.463, 20.035], [7.793, 1.512, 22.124], [5.241, 1.74, 19.546], [3.957, 6.76, 21.638], [2.811, 3.045, 17.841], [9.171, 8.513, 23.598], [10.038, 10.314, 14.928], [2.473, 6.671, 17.948], [3.913, 5.015, 23.599], [6.354, 5.01, 23.648], [3.95, 3.268, 21.638], [6.794, 5.143, 18.157], [5.21, 6.761, 23.224], [9.354, 9.323, 16.56], [2.544, 5.012, 22.122], [9.366, 3.3, 19.452], [9.445, 6.916, 19.448], [3.898, 6.571, 19.393], [6.676, 3.262, 21.834], [10.462, 6.761, 23.219], [0.313, 8.524, 19.757], [8.396, 0.071, 17.85], [8.004, 1.434, 20.038], [0.359, 10.317, 17.93], [9.202, 3.26, 21.64], [1.439, 4.652, 17.728], [3.727, 1.368, 16.178], [7.792, 5.012, 22.124], [4.125, 10.412, 19.515], [9.204, 10.26, 21.64], [1.106, 5.012, 23.645], [5.819, 9.95, 18.604], [9.571, 10.342, 19.606], [1.105, 1.51, 23.651], [6.362, 8.513, 23.649], [6.679, 10.26, 21.832], [5.205, 3.262, 23.222], [0.152, 3.087, 17.852], [1.211, 4.789, 15.812], [6.68, 6.763, 21.837], [5.212, 10.26, 23.222], [1.429, 10.262, 21.836], [3.955, 10.258, 21.641], [8.078, 6.632, 18.026], [9.205, 6.763, 21.638], [5.122, 4.725, 19.241], [2.548, 8.513, 22.124], [2.542, 1.512, 22.125], [2.68, 4.919, 19.965], [5.681, 1.728, 16.703], [1.432, 6.763, 21.83], [0.001, 1.578, 19.868], [10.456, 3.26, 23.224], [3.064, 0.032, 17.813], [7.797, 8.512, 22.125], [1.112, 8.51, 23.647], [3.122, 8.544, 19.764], [9.307, 2.508, 15.558], [2.373, 3.923, 14.561], [8.924, 6.107, 15.318], [1.362, 1.523, 18.353], [3.906, 3.06, 15.244], [5.474, 7.017, 18.311], [7.644, 8.561, 16.232], [6.517, 4.828, 16.249], [5.833, 3.266, 15.343], [9.842, 10.297, 11.815], [1.712, 10.32, 13.502], [4.924, 7.694, 15.536], [6.936, 8.359, 18.201], [1.608, 9.054, 15.941]]}, "structure_after_r2SCAN": {"cell_angstrom": [10.5, 10.5, 29.0], "elements": "Si O Si O O O O O O Si O O Si O O O Si O O O Si O O O Si O O O O O Si O Si Si Si Si Si Si O O O O O Si Si O O O Si O O Si O Si Si O O Si O Si O O O O Si O O O O O Si O O Hf O O O O O O O O Hf Hf O Hf O O Hf O O O O O O O O O Hf Hf Hf Hf Hf Hf Hf O Hf O O O O O Hf Hf Hf Hf O O O Hf O O O Hf O O O Hf O O O O O Hf Hf O O O O Hf O Hf O O Rb Mg Rb Mg O O O O Mg Rb O Rb Mg O", "tags": "00101001100001000111111100000101000011100011011011010110011001000110111021122122111211212121211222121211122111121121221122221122221212211212122111111111111111", "positions_angstrom": [[4.132, 8.754, 6.051], [2.688, 8.373, 5.349], [1.153, 10.005, 14.927], [7.721, 10.191, 6.412], [7.257, 6.584, 12.301], [3.812, 10.216, 6.658], [1.936, 1.716, 6.169], [4.231, 3.102, 10.53], [4.616, 6.595, 12.322], [5.612, 3.394, 6.762], [0.353, 2.418, 8.259], [10.269, 0.332, 6.765], [8.254, 7.881, 8.586], [9.608, 2.819, 10.411], [8.756, 3.938, 8.021], [3.432, 5.638, 8.469], [9.342, 2.672, 8.852], [0.931, -0.029, 9.574], [2.035, 6.999, 12.305], [6.779, 2.825, 10.897], [3.471, 7.61, 11.781], [5.828, 5.211, 10.396], [8.602, 3.564, 12.678], [1.269, 6.267, 9.94], [0.407, 1.832, 6.72], [3.043, 1.366, 8.438], [9.001, 9.326, 8.569], [4.945, 4.82, 6.339], [0.233, 7.231, 5.67], [9.93, 7.18, 11.759], [9.237, 6.753, 6.109], [3.433, 7.695, 10.148], [8.638, 3.799, 6.394], [2.546, 6.866, 9.094], [3.883, 5.871, 6.914], [1.753, 7.31, 6.196], [0.825, 6.296, 11.502], [6.995, 3.073, 12.543], [3.571, 1.159, 12.198], [9.83, 2.774, 5.893], [2.514, 5.866, 6.019], [5.71, 3.415, 8.367], [1.842, 2.299, 10.623], [3.32, -0.137, 13.144], [7.04, 8.724, 6.193], [6.044, 4.387, 12.87], [4.033, -0.098, 14.566], [8.46, 1.379, 8.374], [5.636, 3.619, 9.997], [1.608, 0.923, 15.58], [4.424, 7.41, 6.939], [8.468, 6.66, 11.245], [5.634, 8.903, 5.388], [5.894, 5.704, 11.958], [9.497, 4.063, 11.444], [9.16, 6.843, 7.732], [8.917, 5.226, 5.681], [1.762, 1.246, 9.441], [7.913, 7.619, 10.1], [3.354, 1.25, 6.87], [6.888, 8.104, 7.714], [0.354, 4.79, 11.947], [7.098, 3.296, 6.097], [4.581, 2.198, 6.358], [8.854, 0.055, 7.524], [2.728, 3.726, 12.658], [6.752, 2.011, 13.654], [1.863, 7.658, 7.816], [8.713, 5.203, 10.597], [3.856, 9.05, 12.319], [3.121, 2.624, 11.628], [8.114, 7.74, 5.446], [9.105, 1.038, 23.42], [6.758, 0.829, 18.16], [7.993, 4.519, 19.839], [6.296, 1.035, 23.47], [9.106, 4.54, 23.418], [8.074, 8.117, 19.753], [1.366, 2.786, 21.659], [3.861, 8.036, 23.421], [10.254, 7.324, 17.22], [-0.051, 4.774, 19.005], [1.528, 8.2, 17.853], [10.4, 9.784, 23.047], [7.766, 2.714, 17.938], [3.844, 2.74, 19.418], [3.856, 1.042, 23.416], [2.693, 1.002, 19.856], [7.733, 1.037, 21.947], [5.2, 1.261, 19.38], [3.897, 6.286, 21.461], [2.807, 2.559, 17.661], [9.112, 8.038, 23.421], [10.016, 9.953, 14.743], [2.44, 6.233, 17.772], [3.853, 4.54, 23.422], [6.295, 4.536, 23.472], [3.891, 2.793, 21.461], [6.764, 4.695, 18.005], [5.15, 6.287, 23.047], [9.321, 8.912, 16.357], [2.485, 4.538, 21.945], [9.296, 2.819, 19.308], [9.392, 6.476, 19.298], [3.858, 6.114, 19.216], [6.616, 2.787, 21.658], [10.403, 6.287, 23.043], [0.27, 8.063, 19.564], [8.334, -0.404, 17.678], [7.946, 0.968, 19.854], [0.309, 9.873, 17.751], [9.142, 2.786, 21.464], [1.401, 4.22, 17.676], [3.622, 1.145, 16.153], [7.733, 4.537, 21.947], [4.082, 9.938, 19.343], [9.145, 9.785, 21.463], [1.046, 4.537, 23.468], [5.758, 9.48, 18.389], [9.515, 9.878, 19.439], [1.046, 1.036, 23.474], [6.302, 8.038, 23.473], [6.619, 9.786, 21.655], [5.145, 2.787, 23.045], [0.148, 2.636, 17.77], [1.124, 4.408, 15.765], [6.621, 6.288, 21.66], [5.153, 9.785, 23.045], [1.369, 9.787, 21.659], [3.896, 9.784, 21.464], [8.044, 6.194, 17.86], [9.146, 6.288, 21.461], [5.066, 4.263, 19.045], [2.488, 8.038, 21.947], [2.482, 1.037, 21.948], [2.619, 4.437, 19.743], [5.624, 1.337, 16.562], [1.372, 6.289, 21.653], [-0.059, 1.094, 19.737], [10.396, 2.786, 23.047], [3.012, -0.412, 17.653], [7.738, 8.037, 21.948], [1.052, 8.035, 23.47], [3.078, 8.08, 19.575], [9.362, 2.19, 15.466], [2.4, 3.752, 14.516], [8.882, 5.686, 15.217], [1.308, 1.05, 18.259], [3.887, 2.779, 15.12], [5.438, 6.566, 18.154], [7.627, 8.144, 16.005], [6.576, 4.375, 16.097], [5.824, 2.844, 15.234], [9.803, 10.231, 11.826], [1.719, 10.075, 13.353], [4.832, 7.745, 15.481], [6.913, 7.907, 18.028], [1.597, 8.67, 15.729]]}, "run_times": ["melt and quench of 2 cells with the learned potential PET-MAD, 64 runs (158 atoms): 4,064 to 5,571 s each on 4 vCPUs (AMD EPYC).", "r²SCAN relaxation, 126 runs (158 atoms): 115 to 1,168 s each on 16 vCPUs (AMD EPYC, Intel Xeon).", "HSE06 single point, 4 runs (158 atoms): 514 to 966 s each on 16 vCPUs (AMD EPYC, Intel Xeon)."]}